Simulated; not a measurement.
{"formula": "Cu2ZrTe2Se", "space_group": "C2/m", "property": "Seebeck coefficient against doping and temperature", "of": {"carriers": "holes"}, "method": {"name": "Boltzmann equation at a constant relaxation time, on r²SCAN's bands with spin–orbit coupling", "program": "The DFT code and BoltzTraP2 26.3.1", "known_error": "In our tests on 18 doped crystals with gaps under 1 eV in r²SCAN, it missed 76 measured coefficients by 24 μV/K in the median, and nine in ten by under 100. Our checks add no k-points between the lines that a note describes, so a value can occasionally be off by several times what they show, above all where many bands cross near an edge, as in a supercell."}, "notes": ["The undoped values hang on the gap, and the coefficient above all on the assumption that electrons and holes have the same relaxation time.", "Each mass is that of one parabolic band with as many holes and the same conductivity or Seebeck coefficient. Those are of the holes alone, and count the undoped crystal's own among them.", "The values without an axis are for grains of all orientations side by side. In so low a symmetry the axes are the conductivity's principal ones, which are found anew at each doping and temperature.", "While one sign of carrier conducts, the coefficient depends on how the relaxation time changes with energy, and not on its length. The second set of values has scattering in proportion to the density of states, which in doped crystals missed measurements by more, nearly always falling short, and sometimes had the wrong sign.", "Doping only moves the Fermi level in the static crystal's bands, which is crude at 10²¹ per cm³. Phonon drag and polarons are left out, and whether the crystal can be so doped or so heated isn't calculated.", "The remaining notes are on the crystal's structure and ground state.", "r²SCAN puts Cu's and Ag's filled d levels too high, so such a compound's gap is typically 0.6 to 1.1 eV too narrow, and can close."], "caution": "Some of these results are doubtful; see the notes after them.", "values": {"net_doping_per_cm3": [1e+18, 1e+19, 1e+20, 1e+21], "seebeck_coefficient_microvolt_per_K": {"300 K": [390, 216, 73, 34], "600 K": [113, 224, 132, 62], "900 K": [64, 106, 170, 87]}, "seebeck_coefficient_with_scattering_by_density_of_states_microvolt_per_K": {"300 K": [349, 166, 30, -30], "600 K": [210, 208, 71, -22], "900 K": [137, 146, 102, -9]}, "seebeck_coefficient_by_axis_microvolt_per_K": {"best conducting": {"300 K": [392, 218, 72, 38], "600 K": [119, 226, 128, 65], "900 K": [64, 105, 166, 91]}, "second": {"300 K": [393, 212, 77, 25], "600 K": [227, 264, 144, 49], "900 K": [163, 193, 186, 73]}, "third": {"300 K": [365, 214, 68, 36], "600 K": [-60, 145, 140, 64], "900 K": [-56, -11, 168, 89]}}, "conductivity_over_relaxation_time_1e18_per_ohm_m_s": {"300 K": [0.079, 0.75, 6.4, 28], "600 K": [0.52, 0.85, 5.7, 28], "900 K": [1.8, 2.0, 5.1, 27]}, "conductivity_over_relaxation_time_by_axis_1e18_per_ohm_m_s": {"best conducting": {"300 K": [0.17, 1.6, 14, 55], "600 K": [1.1, 1.8, 12, 56], "900 K": [3.9, 4.1, 11, 55]}, "second": {"300 K": [0.045, 0.42, 3.5, 20], "600 K": [0.25, 0.46, 3.3, 19], "900 K": [0.87, 0.99, 3.0, 17]}, "third": {"300 K": [0.022, 0.2, 1.6, 10], "600 K": [0.2, 0.26, 1.5, 9.7], "900 K": [0.73, 0.72, 1.5, 9.1]}}, "undoped_seebeck_coefficient_microvolt_per_K": {"300 K": 180, "600 K": 87, "900 K": 59}, "undoped_seebeck_coefficient_with_scattering_by_density_of_states_microvolt_per_K": {"300 K": 389, "600 K": 203, "900 K": 136}, "undoped_seebeck_coefficient_by_axis_microvolt_per_K": {"best conducting": {"300 K": 193, "600 K": 93, "900 K": 59}, "second": {"300 K": 340, "600 K": 211, "900 K": 158}, "third": {"300 K": -80, "600 K": -89, "900 K": -59}}, "undoped_conductivity_over_relaxation_time_1e18_per_ohm_m_s": {"300 K": 0.019, "600 K": 0.51, "900 K": 1.8}, "undoped_conductivity_over_relaxation_time_by_axis_1e18_per_ohm_m_s": {"best conducting": {"300 K": 0.041, "600 K": 1.1, "900 K": 3.8}, "second": {"300 K": 0.009, "600 K": 0.23, "900 K": 0.86}, "third": {"300 K": 0.0077, "600 K": 0.2, "900 K": 0.73}}, "undoped_carriers_of_each_sign_per_cm3": {"300 K": 1.7e+17, "600 K": 5.1e+18, "900 K": 2.2e+19}, "fermi_level_below_the_valence_band_top_eV": {"300 K": [-0.06, 0.01, 0.13, 0.42], "600 K": [-0.08, -0.04, 0.11, 0.4], "900 K": [-0.07, -0.06, 0.07, 0.38]}, "conductivity_mass_in_electron_masses": {"300 K": [0.37, 0.38, 0.44, 0.99], "600 K": [0.43, 0.43, 0.5, 1.0], "900 K": [0.53, 0.53, 0.59, 1.0]}, "seebeck_mass_in_electron_masses": {"300 K": [0.51, 0.51, 0.54, 1.1], "600 K": [0.53, 0.54, 0.55, 1.0], "900 K": [0.59, 0.59, 0.62, 1.0]}, "highest_power_factor_over_relaxation_time_1e10_W_per_m_K2_s": {"300 K": 4.1, "600 K": 11, "900 K": 20}, "doping_at_that_power_factor_per_cm3": {"300 K": 3e+19, "600 K": 1e+21, "900 K": 1e+21}, "seebeck_coefficient_at_that_power_factor_microvolt_per_K": {"300 K": 136, "600 K": 62, "900 K": 87}, "with_a_coefficient_of_at_least_100_microvolt_per_K": {"highest_power_factor_over_relaxation_time_1e10_W_per_m_K2_s": {"600 K": 10, "900 K": 18}, "doping_at_that_power_factor_per_cm3": {"600 K": 8e+19, "900 K": 6e+20}, "seebeck_coefficient_at_that_power_factor_microvolt_per_K": {"600 K": 144, "900 K": 100}}, "gap_of_these_bands_eV": 0.24}, "structure": {"cell": {"a": 20.004, "b": 4.04, "c": 7.271, "beta": 98.58}, "sites": [["Cu", "4i", 0.0454, 0, 0.1577], ["Cu", "4i", 0.2866, 0, 0.5765], ["Zr", "4i", 0.3583, 0, 0.9504], ["Te", "4i", 0.2496, 0, 0.2191], ["Te", "4i", 0.4184, 0, 0.6298], ["Se", "4i", 0.0812, 0, 0.8535]], "relaxed_in": "r²SCAN", "starting_structure": "a calculated one, made by putting other elements into a structure from the Materials Project or the Crystallography Open Database and relaxing it with the learned potential PET-OMat"}, "ground_state": {"method": "r²SCAN", "program": "dft", "energy_above_hull_meV_per_atom": 0, "magnetic_order": "none"}, "notes_on_the_results": {"notes": ["The undoped crystal's own electrons and holes change the coefficient by 10 μV/K or more up to 10¹⁸ per cm³ at 300 K, up to 10¹⁹ at 600 K and up to 10²⁰ at 900 K, and the second set's often at heavier doping and lower temperature too. Those values hang on the gap, and on giving electrons and holes the same relaxation time. r²SCAN usually makes a gap too narrow. HSE06 gives these bands a gap of 0.60 eV.", "The bands have a gap of 0.24 eV, against a gap of 0.31 eV without spin–orbit coupling.", "Within 0.3 eV of their top, the valence bands have maxima at Γ (one valley).", "The sums count the calculated bands' states within 1.2 eV of the band edges, with BoltzTraP2's limit on the Fermi function's argument (fd._FD_XMAX) set to 60. For the second set, our script finds the mean squared velocity at each energy in bins of 0.005 meV, on up to eight randomly shifted k-meshes.", "BoltzTraP2 interpolated the bands from 521 k-points that symmetry leaves distinct, and misses further points near the edges by about 1 meV. The crystal's lattice planes lie up to 9.9 Å apart, so each k-point near a band edge was put on a line of 12 across the zone, at right angles to those planes. As a check, the sums were repeated with lines of half as many, and with a Fourier series that is smoother from one line to the next, and on a coarser mesh of the interpolated bands, each time with other random shifts. That changes the given tables of Seebeck coefficients and conductivities by 2% or less, with a coefficient's size taken as at least 86 μV/K and at most 500.", "The highest power factor is sought among the dopings of 10¹⁷ to 10²¹ per cm³ that give the coefficient the carriers' own sign, and leave the Fermi level within 0.5 eV of the gap. At 600 and 900 K it is still rising at one of those limits. At 600 and 900 K its coefficient is under 100 μV/K in size, so the carriers' own conduction of heat would leave a poor thermoelectric."]}, "run_times": {"this_property": ["r²SCAN+SOC single point with band energies, 3 runs (12 atoms, 80 k-points): from 53 s (bands at 40 k-points) to 2.0 min (bands at 172 k-points) on 16 vCPUs (Intel Xeon), summing to 4.3 min.", "r²SCAN+SOC single point with band energies, 2 runs (12 atoms, 80 k-points, bands at 117 k-points): 1.7 to 3.1 min each on 16 vCPUs (Intel Xeon).", "BoltzTraP2, band interpolation and Boltzmann transport, 4 runs (12 atoms, 11 bands): from 8 s (382 irreducible k-points) to 21 s (521 irreducible k-points) on 4 vCPUs (Intel Xeon), summing to 58 s.", "BoltzTraP2, band interpolation and search for valleys (12 atoms, 11 bands, 293 irreducible k-points): 4 s on 4 vCPUs (Intel Xeon).", "Together these used 2.5 vCPU-hours."]}}